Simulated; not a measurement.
{"formula": "RhSF", "space_group": "P2_1/c", "property": "orbital make-up of the electronic states", "method": {"name": "r²SCAN, with Löwdin's projections of the states", "program": "our DFT code", "known_error": "In our tests on 61 crystals, our DFT code and VASP agreed within 0.05 eV on a centre and 1 point on a share nine times in ten, but another choice of orbitals often changes a share by 10 to 60% of itself, and typically moves a centre by 0.1 eV, or by 0.3 for an early metal's d and 0.7 for a metal's p."}, "notes": ["Our DFT code projects the states on free atoms' orbitals, made orthogonal by Löwdin's method, and our own script averages over energy, so counts and shares are approximate.", "A shell's centre is the mean energy of the middle 80% of its filled states, over all its element's atoms, and its marks are the means around their 10% and 90% points. Its count includes its share of the bonds, so a formally empty shell has one too.", "What a shell has below the lowest energy that is counted, as in the 2s bands of N, O and F, is left out, so its count can be short.", "Energies are from the valence-band top, and states are counted down to −12 eV. A shell may have gaps between its marks, so its centre is a mean and needn't be a level. Weight in a distant band can pull a mark far out, and the centre too.", "The shares of the highest filled and the lowest empty state are means over any states that are degenerate with them. Those within 0.3 eV can differ, since a flatter band nearby can outweigh that state.", "The rest of the states lies in shells that aren't named, such as most elements' outer s, or in no orbital, as between the atoms. Most metals' empty p shells aren't projected on, so their neighbours' counts and shares take in part of that weight."], "caution": "The crystal's structure or ground state is in some doubt; see the notes after the results.", "structure": {"cell": {"a": 6.02, "b": 5.179, "c": 5.937, "beta": 110.51}, "sites": [["Rh", "4e", 0.243, 0.0075, 0.2587], ["S", "4e", 0.1416, 0.1117, 0.8667], ["F", "4e", 0.3975, 0.6655, 0.1144]], "relaxed_in": "r²SCAN", "starting_structure": "a calculated one from the Alexandria database"}, "values": {"filled_shells": {"Rh 4d": {"electrons_per_atom": 7.7, "centre_eV": -2.63, "lower_mark_eV": -6.1, "upper_mark_eV": -0.7}, "S 3p": {"electrons_per_atom": 4.1, "centre_eV": -4.07, "lower_mark_eV": -6.5, "upper_mark_eV": -0.6}, "F 2p": {"electrons_per_atom": 5.6, "centre_eV": -5.27, "lower_mark_eV": -6.7, "upper_mark_eV": -2.8}}, "shares_within_0.3_eV_of_the_valence_band_top_percent": {"Rh 4d": 52, "S 3p": 37, "F 2p": 5, "the rest": 6}, "shares_within_0.3_eV_of_the_conduction_band_bottom_percent": {"Rh 4d": 60, "S 3p": 27, "F 2p": 4, "the rest": 9}, "shares_of_the_highest_filled_state_percent": {"Rh 4d": 47, "S 3p": 44, "F 2p": 4, "the rest": 6}, "shares_of_the_lowest_empty_state_percent": {"Rh 4d": 61, "S 3p": 26, "F 2p": 3, "the rest": 10}}, "ground_state": {"method": "r²SCAN", "program": "our DFT code", "energy_above_hull_meV_per_atom": 90, "magnetic_order": "none"}, "notes_on_the_results": {"notes": ["The remaining notes are on the crystal's structure and ground state.", "The crystal lies 90 meV per atom above another structure of this formula, one built by analogy with a form of RhSeF, in space group P3m1.", "In our tests on compounds of Rh, Ir, Pd, Pt or Au with oxygen or a halogen, so narrow a gap in r²SCAN was typically 45 to 65% narrower than HSE06's, which may itself be too wide."]}, "run_times": {"this_property": ["Our DFT code, r²SCAN single point with density of states (12 atoms, 180 k-points, 1,100-point k-mesh for the density of states): 25 s on 16 vCPUs (AMD EPYC)."]}}